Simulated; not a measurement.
{"formula": "Ba2OSe", "space_group": "Cmc2_1", "property": "spin–orbit splittings at the band edges", "method": {"name": "r²SCAN with spin–orbit coupling", "program": "dft", "known_error": "In our tests on 11 semiconductors with no atom heavier than tellurium, r²SCAN's split-off energies were typically 5% under the measured ones (in Carrier and Wei, arXiv:cond-mat/0403409), while its gaps are usually too narrow, and its spin splittings have had only one test against measurement (Sakano et al., arXiv:1205.3005)."}, "notes": ["The bands, and so the gap, were made self-consistent with spin–orbit coupling, with no atom moved.", "Coordinates of k are in the reciprocal axes of the conventional cell.", "The remaining notes are on the crystal's structure and ground state.", "The gap in r²SCAN+rVV10 is typically 20 to 30% too narrow, by our tests."], "caution": "The crystal's structure or ground state is in some doubt; see the notes after the results.", "structure": {"cell": {"a": 4.408, "b": 16.903, "c": 6.823}, "sites": [["Ba", "4a", 0, 0.057, 0], ["Ba", "4a", 0, 0.3303, 0.0849], ["O", "4a", 0, 0.0808, 0.6406], ["Se", "4a", 0, 0.3194, 0.6038]], "relaxed_in": "r²SCAN+rVV10", "starting_structure": "a calculated one from the Open Quantum Materials Database"}, "values": {"r²SCAN_gap_without_the_coupling_eV": 2.4, "r²SCAN_gap_with_the_coupling_eV": 2.38, "valence_top_at": "near k = (0.03, 1, 0)", "conduction_bottom_at": "Γ", "valence_spin_splitting_meV": 13, "valence_spin_splitting_coefficient_α_eV_Å": 0.17, "conduction_spin_splitting_meV": 0, "conduction_spin_splitting_coefficient_α_eV_Å": "under 0.05"}, "ground_state": {"method": "r²SCAN+rVV10", "program": "dft", "energy_above_hull_meV_per_atom": 142, "magnetic_order": "none"}, "notes_on_the_results": {"notes": ["Without the coupling, neither edge is a threefold level that lies clear of the other bands, so no split-off energy is given.", "Spins at the valence edge: the band's two branches lie 13 meV apart. The edge lies 0.040 Å⁻¹ from the zone-boundary point k = (0, 1, 0), where time reversal makes them meet, and 2.6 meV higher than the band there. Near that point they part by 2αk, with a linear coefficient α of 0.17 eV Å along [1 0 0], 0.06 along [0 1 0], and next to nothing at right angles to both. The spins turn the opposite way to k as k goes round the point, in Dresselhaus's pattern. Their component along any one axis makes up at most 86% of their squared length, with each direction of k weighted by its splitting squared. Rashba's pattern makes up 15% of the spins' squared length, with the same weights.", "Spins at the conduction edge: the band's two branches lie within 1 meV of each other. Near Γ they have no splitting that is linear in k, or one with a coefficient under 0.05 eV Å. The fit gives about 0.017, which is too small to be resolved here.", "The remaining notes are on the crystal's structure and ground state.", "Another structure of this formula, one built by analogy with a form of Ba₂OTe, in space group P4/nmm, lies 114 meV per atom below the crystal."]}, "run_times": {"this_property": ["r²SCAN single point, 2 runs (8 atoms): 9 s (48 k-points) and 14 s (162 k-points) on 4 vCPUs (AMD EPYC).", "r²SCAN single point with band energies, 2 runs (8 atoms, 48 k-points): 9 s (bands at 8 k-points) and 18 s (bands at 63 k-points) on 4 vCPUs (AMD EPYC).", "r²SCAN+SOC single point with band energies (8 atoms, 48 k-points, with a search for the band edges over many further k-points): 31 s on 16 vCPUs (AMD EPYC).", "Together these used 12 vCPU-minutes."]}}